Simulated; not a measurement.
{"material": "amorphous Zr₉₃Lu₇ oxide", "family": "amorphous high-κ oxides", "design": {"base": "Zr", "second": "Lu", "second_percent": 7, "third": null, "third_percent": 0, "fourth": null, "fourth_percent": 0, "nitrogen": 0}, "nominal_atomic_percent": {"Lu": 2.36, "O": 66.27, "Zr": 31.37}, "method": "One cell of this glass, which learned potentials quenched from the melt and DFT then relaxed. One cell's values scatter about the glass's. Springs kept the hot anions from pairing. So fast a quench leaves more disorder than a real glass has, and the composition may really crystallise or unmix. VASP then calculated the cells in r²SCAN+rVV10 at one k-point, without spin. A cell counts as relaxed if no force is over 0.15 eV/Å. A learned potential proposes how the ions follow a strain or a field, and directions in which it slides are pinned. That can leave one cell's modulus a fifth too high. The moduli are Voigt's averages, an upper bound. Neighbours are counted within 1.32 times the cation's usual distance to its three nearest anions, and their means are over the cations. The mean bond length averages each kind of bond's median. The formation energy is from the elements' crystals and molecules, whose runs had their own cutoff and k-meshes, with no correction. The electrons' responses are plain r²SCAN's. The spectrum is of independent electrons on a finer mesh, with the empty bands raised by HSE06's shift. Tauc's line is fitted where α is 30,000 to 200,000 per cm, and no gap is given where it ends well below the cells' lowest transitions. The index is at 633 nm, from ε∞ in a finite field, with that spectrum's dispersion.", "check_against_measurements": {"summary": "Against measurements on dense films and bulk glasses of oxides and oxynitrides, this method's mean error, and its root-mean-square error in a change, were: density 1% low and 5% (45 cases); Young's modulus 18% low and 21% (29 cases); index 1% high and 3% (34 cases); dielectric constant κ 3% low and 37% (76 cases); Tauc gap 13% low and 23% (31 cases, and 1 with no value). Over amorphous materials of all sorts, they were 1% high and 2% for 50 bond lengths, and 1% high and 13% for 53 coordination numbers. No formation energy or thermal conductivity was compared.", "properties": {"density": {"bar": "met", "least_change_taken_as_resolved": "12%"}, "Young's modulus": {"bar": "missed, with an error in a change of 21% (23% among films), against a bar of 11% and 64% for predicting no change", "least_change_taken_as_resolved": "26%"}, "refractive index": {"bar": "missed, with an error in a change of 4.1% among films, against a bar of 3.5% and 19% for predicting no change", "least_change_taken_as_resolved": "7%"}, "dielectric constant κ": {"bar": "missed, with an error in a change of 37% (45% among films), against a bar of 15% and 90% for predicting no change", "least_change_taken_as_resolved": "57%"}, "Tauc gap": {"bar": "missed, with an error in a change of 23%, against a bar of 9% and 39% for predicting no change", "least_change_taken_as_resolved": "26%"}, "mean bond length": {"bar": "missed, with an error in a change of 2.7% among films, against a bar of 2% and 22% for predicting no change", "least_change_taken_as_resolved": "4%"}, "mean coordination number": {"bar": "missed, with an error in a change of 13% (15% among films), against a bar of 10% and 69% for predicting no change", "least_change_taken_as_resolved": "17%"}}}, "known_limit": "In the comparison with measurements, five of nine films with much La or Zr had a calculated κ of 1.6 to 1.8 times the measured one, though two of LaLuO₃ had a third too little. So a rise in κ that comes from adding either may not be real.", "atoms_in_the_cell": {"Lu": 2, "O": 65, "Zr": 31}, "density_g_per_cm3": 5.932, "youngs_modulus_gpa": 150.206, "mean_coordination": 6.879, "mean_bond_length_angstrom": 2.157, "formation_energy_ev_per_atom": -3.678, "static_dielectric_constant": 26.241, "refractive_index": 2.23, "tauc_gap_ev": 5.019, "bulk_modulus_gpa": 145.295, "shear_modulus_gpa": 56.566, "electronic_dielectric_constant": 4.797, "hse06_gap_between_levels_at_gamma_ev": 4.9, "failures": [], "structure_from_the_learned_potential": {"cubic_cell_side_angstrom": 10.611, "positions_angstrom": {"Lu": [[3.291, 6.537, 5.687], [8.696, 8.925, 2.998]], "O": [[4.79, 5.951, 9.779], [5.338, 3.378, 8.775], [2.415, 7.98, 1.719], [4.971, 7.184, 4.424], [3.654, 10.576, 7.216], [3.93, 4.442, 1.315], [8.557, 2.698, 0.23], [5.594, 1.887, 5.711], [9.722, 10.248, 4.559], [10.436, 8.121, 1.919], [3.543, 2.366, 7.3], [9.1, 2.93, 2.937], [5.796, 8.763, 9.978], [0.029, 5.242, 4.081], [8.897, 5.266, 5.962], [9.934, 9.701, 10.217], [9.401, 2.376, 5.539], [7.075, 10.399, 4.617], [7.811, 7.626, 1.463], [8.846, 0.299, 2.184], [7.445, 7.601, 4.275], [0.435, 2.929, 0.67], [5.32, 9.872, 2.268], [4.745, 4.827, 5.634], [2.986, 7.753, 9.823], [3.843, 1.465, 1.383], [0.847, 2.622, 7.193], [2.4, 2.519, 9.607], [8.944, 10.268, 7.504], [10.603, 1.464, 9.134], [7.15, 5.268, 8.163], [7.599, 0.119, 10.343], [8.074, 7.983, 6.894], [4.888, 6.906, 1.724], [4.634, 9.568, 4.904], [2.74, 8.198, 7.183], [6.82, 4.88, 3.329], [0.937, 0.306, 1.317], [2.62, 9.974, 3.294], [9.079, 5.303, 2.079], [9.626, 5.213, 9.826], [8.183, 7.382, 9.525], [1.961, 5.137, 9.835], [10.598, 7.596, 7.418], [6.079, 2.435, 0.451], [0.947, 10.45, 6.609], [3.166, 1.199, 4.699], [1.029, 5.714, 1.599], [7.373, 1.817, 8.083], [0.394, 5.201, 7.648], [3.13, 5.622, 7.618], [2.281, 10.101, 9.394], [6.744, 1.826, 2.945], [0.489, 7.401, 10.045], [9.914, 7.629, 4.423], [6.998, 4.938, 0.358], [2.038, 8.064, 4.719], [9.201, 3.537, 8.164], [2.042, 4.55, 5.504], [4.382, 3.175, 3.615], [1.279, 2.704, 3.465], [6.112, 9.854, 7.578], [2.949, 6.063, 3.411], [5.219, 7.363, 7.152], [4.714, 0.617, 9.529]], "Zr": [[5.403, 1.36, 7.631], [9.891, 8.993, 6.174], [9.506, 6.73, 0.578], [0.995, 7.04, 3.26], [7.468, 3.507, 1.835], [7.748, 9.301, 8.885], [7.437, 3.539, 9.333], [2.586, 9.899, 5.513], [2.047, 1.12, 8.158], [4.055, 8.418, 3.019], [0.502, 3.69, 9.328], [0.128, 4.119, 5.907], [6.296, 6.893, 0.253], [9.725, 0.928, 0.431], [5.32, 0.86, 4.04], [0.193, 3.959, 2.335], [5.086, 5.362, 7.881], [1.659, 6.798, 8.406], [2.261, 1.191, 2.585], [4.104, 2.989, 10.565], [8.521, 5.908, 4.096], [8.559, 1.212, 4.002], [5.799, 0.36, 0.576], [9.41, 1.639, 7.432], [1.223, 9.118, 0.222], [3.463, 3.151, 5.464], [6.279, 8.444, 5.719], [2.955, 6.177, 0.668], [4.776, 5.115, 3.342], [4.128, 9.054, 8.565], [9.023, 6.112, 7.899]]}}, "structure_relaxed_by_dft": {"cubic_cell_side_angstrom": 10.569, "positions_angstrom": {"Lu": [[3.061, 6.511, 5.592], [8.253, 8.887, 2.832]], "O": [[4.73, 5.549, 9.732], [5.64, 3.345, 8.652], [2.447, 8.284, 1.537], [4.799, 7.179, 4.374], [3.723, 0.032, 7.218], [3.656, 4.547, 1.485], [8.224, 2.536, 0.168], [5.567, 1.912, 5.736], [9.767, 10.177, 4.476], [10.253, 8.331, 1.744], [3.713, 2.473, 7.449], [9.035, 2.852, 2.847], [5.93, 8.449, 9.684], [10.397, 5.01, 4.129], [8.803, 5.313, 5.972], [9.828, 9.794, 9.974], [9.481, 2.32, 5.475], [7.072, 10.346, 4.571], [7.729, 7.334, 1.458], [8.837, 0.285, 2.132], [7.259, 7.512, 4.283], [0.151, 3.041, 0.59], [5.868, 9.471, 2.155], [4.666, 4.829, 5.599], [3.211, 7.621, 9.707], [4.019, 0.614, 2.204], [1.133, 2.635, 7.085], [2.512, 2.548, 9.785], [8.965, 10.147, 7.329], [0.157, 1.525, 9.097], [7.164, 5.407, 8.135], [7.485, 0.056, 10.378], [8.101, 7.904, 6.783], [4.813, 6.863, 1.633], [4.58, 9.581, 4.753], [2.848, 8.207, 7.143], [6.63, 4.853, 3.254], [0.921, 0.379, 1.274], [2.184, 9.516, 3.591], [8.956, 5.153, 2.028], [9.537, 5.115, 9.724], [8.346, 7.405, 9.534], [2.026, 5.099, 9.853], [10.559, 7.735, 7.611], [5.544, 2.585, 0.749], [0.928, 10.547, 6.687], [3.013, 1.109, 4.8], [0.842, 5.909, 1.706], [7.603, 1.741, 8.024], [0.473, 5.311, 7.597], [3.154, 5.604, 7.562], [2.334, 10.02, 9.339], [6.702, 1.714, 2.82], [0.678, 7.308, 10.118], [9.664, 7.535, 4.103], [7.0, 4.827, 0.237], [1.303, 7.963, 5.25], [9.408, 3.481, 7.913], [2.016, 4.55, 5.356], [4.291, 3.134, 3.7], [1.293, 2.604, 3.326], [6.175, 9.842, 7.497], [2.765, 6.47, 3.315], [5.263, 7.314, 7.099], [4.809, 0.467, 9.575]], "Zr": [[5.579, 1.352, 7.661], [9.911, 8.811, 6.004], [9.526, 6.615, 0.626], [1.013, 7.631, 3.19], [7.374, 3.506, 1.793], [7.856, 9.301, 8.874], [7.685, 3.61, 9.091], [2.504, 9.769, 5.716], [2.239, 1.211, 8.264], [4.208, 8.502, 2.88], [0.583, 3.712, 9.277], [0.059, 4.104, 5.941], [6.262, 6.746, 0.159], [9.596, 1.007, 0.418], [5.257, 0.933, 4.046], [0.202, 3.985, 2.379], [5.15, 5.338, 7.624], [1.742, 6.827, 8.389], [2.141, 0.902, 2.813], [4.158, 3.617, 10.277], [8.434, 5.841, 4.049], [8.577, 1.165, 3.969], [5.784, 0.534, 0.783], [9.682, 1.439, 7.309], [1.096, 9.216, 0.125], [3.345, 3.072, 5.55], [6.237, 8.467, 5.69], [2.776, 6.319, 0.764], [4.639, 5.105, 3.336], [4.249, 9.042, 8.584], [9.055, 6.243, 7.841]]}}, "run_times": ["melt and quench on the learned potential PET-MAD-S 1.6 (with VASP's single points, to correct its pressure), 6 runs (98 to 101 atoms): 5,447 to 6,022 s each on 4 vCPUs (AMD EPYC).", "r²SCAN+rVV10 relaxation in VASP, 6 runs (98 to 101 atoms): 518 to 3,337 s each on 16 vCPUs (AMD EPYC, Intel Xeon).", "r²SCAN response to a field in VASP, 4 runs (98 to 101 atoms): 1,429 to 2,512 s each on 16 vCPUs (AMD EPYC, Intel Xeon).", "r²SCAN+rVV10 force constants in VASP, 4 runs (98 to 101 atoms): 626 to 901 s each on 16 vCPUs (AMD EPYC).", "r²SCAN+rVV10 elastic constants in VASP, 6 runs (98 to 101 atoms): 982 to 1,820 s each on 16 vCPUs (AMD EPYC, Intel Xeon).", "HSE06 levels in VASP, 4 runs (98 to 101 atoms): 272 to 414 s each on 16 vCPUs (AMD EPYC, Intel Xeon).", "r²SCAN optical spectrum in VASP, 4 runs (98 to 101 atoms): 484 to 1,004 s each on 16 vCPUs (AMD EPYC, Intel Xeon)."]}